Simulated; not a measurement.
{"film": "amorphous In₂O₃ (in cells of 150 atoms)", "defect": "an oxygen vacancy", "series": "Oxygen vacancies in amorphous In₂O₃ (in cells of 150 atoms), from site to site", "method": "Plane-wave PAW DFT in our DFT code, at the one k-point (¼, ¼, ¼) and at the film's own fixed lattice. r²SCAN found the structures, with the middle of a smooth cutoff at 330 eV in the searches and then at 540 eV. HSE06, DD-PBE0 and HISS are single points at those structures, at 510 eV. DD-PBE0 has 1/ε∞ = 0.238 of exact exchange, by the film's calculated ε∞, and HISS is a double range-separated hybrid. An even number of electrons was relaxed without spin, and then tested for a lower magnetic state in r²SCAN, but in the hybrids only at saddles with a narrow gap. \"HSE06, relaxed\" is no single point, but has each structure converged again in HSE06. At each charge DFT relaxed starting structures about the site, and for a full shell that stayed there a learned potential proposed more. The lowest form at the site was taken, which needn't be the lowest in the cell. Where hops were searched, it then settled, step by step, into any lower minimum that it reaches with its electrons kept, either over less than 0.2 eV or, if that minimum is no hop away, by a way no higher than its lowest hop. Values are for the settled form unless they say otherwise. A vacancy lies at that O site of the perfect film which is left over when all O are matched to those by the least movement, so it can move while trapped electrons stay on some of the same metals. An ionised one often settles at another site, and its main level then includes that move. Annealing, which wasn't done, would let an ionised one find lower sites and the glass close up further about it, and so raise its levels. Where no other start held two electrons, some moved metals or an O by 1 to 3 Å to make room for them, and how fast such a form arises is unknown. A formation energy has the Fermi level at the conduction edge, counts O from ½O₂ and H from ½H₂ at rest, and has Kumagai and Oba's correction for a charge's images. A level (q/q′) is the Fermi level at which those charges tie. Levels are counted from the same method's conduction edge in the perfect cell, with its atoms at rest, so a negative one is in the gap and a positive one in the band. That edge is at Γ, from a 2×2×2 mesh. Electrons that spread over more than a quarter of the atoms are the band's, and give no value. Atoms' shares and charges, lengths and harmonic wavenumbers are r²SCAN's. A free energy adds the ideal gas and three modes for each atom that comes or goes, and no other change in the film's vibrations or edges. To see whether the glass itself had relaxed, each full shell's form was undone, with any missing O put back in the best of up to 25 holes. A form one hop away wasn't, and may include such a gain. It's the end of one of the lowest few hops, and others may end lower. A metal counts as bonded to O and to H within 2.65 and 2.45 Å for In. A bond to O is broken or made if it passes that by 0.15 Å on both sides. Coordinates are in Å from the O, the vacant site, the H or the middle of two H.", "film's_making": "The film is modelled by 6 cubic and periodic cells of 150 atoms, with no surface and no hydrogen of their own. They're fully oxidised (In at +3), so no cation dopes them, and they have no carriers. A learned potential cooled each from a melt, at 30 K/ps from 1,900 to 700 K, at no pressure. 6 more of this film's cells were dropped for beginning to crystallise. r²SCAN relaxed the cells to zero pressure, though a cube keeps a shear stress, mostly of 1 to 2 GPa, and aged them: it put a vacancy (neutral, and +2) or a proton at each O, or a hydride beside each metal atom, relaxed, undid that and relaxed again, and kept forms that were over 0.04 eV lower with no O–O or metal–metal bond. A wider search can still find lower ones. A sputtered or ALD film isn't made so, and its structure may differ.", "known_errors": "A random sample of defects was repeated, across some tens of amorphous oxides of In or Sn with various other cations. At the same structures, 34 r²SCAN levels differed in VASP by 0.03 eV, and 70 formation energies by 0.05 (root mean squares; 2 and 4% of the gap). From each method's conduction edge, 136 levels lay on average 0.53 eV higher in r²SCAN than in the RPA with G₀W₀'s edge, and 0.38 higher in HSE06 (20 and 14% of G₀W₀'s gap). DD-PBE0's and HISS's differed from the RPA's by 2 and 4% of it (root mean squares), though their gaps are 19 and 23% wider. None of those was a one-electron level, or that of a hydroxyl's own search. The following tests are of the same methods in amorphous In–Ga–Zn oxides, and not in this film. At 34 sites r²SCAN's search was repeated with twice the effort and another seed. Of their 60 forms, 49 kept their energy within 0.05 eV. Seven came out lower, by up to 0.4 eV (about 30% of r²SCAN's gap), and four higher, by up to 0.75. Forms in five compositions were relaxed again in cells eight times as large, in r²SCAN at the lower cutoff and with no new search. Some bare vacancies then gave their electrons to the band, and fell by 0.4 to 1.5 eV (30% of r²SCAN's gap or more), so the small cell can hold forms that a film wouldn't. They were all three neutral ones whose filled level lay within 0.3 eV of the conduction edge, three of 13 from there to 0.7, and seven of nine at +1 within 0.6, but none of 13 deeper forms. With electrons kept at the defect, 39 levels moved by 0.05 eV (root mean square; 4% of that gap), and 81 formation energies by 0.06, but 20 others, in which more than five atoms move over 0.5 Å, by 0.18 (15%). Where the ionised vacancy barely stays at its site, how far it settles depends on the search. ", "lab_check": "Nothing that this method gives for defects in this film has been checked against measurements. Against six measured amorphous oxides with Sn or Mg, HSE06's gaps were on average 31% too narrow, and HISS's and DD-PBE0's 12 and 15% off (root mean squares). What follows is of the same method in oxides of In, Ga and Zn alone. We found no measured thermodynamic level or formation energy of this defect in an amorphous film, so those and their trends with composition are unchecked. In crystalline ZnO, each method makes the vacancy deep, with no stable +1 charge, as is observed. Its filled level's depth there was 32% (1.0 eV) less than its absorption peak's energy in HSE06, which misses our bar of 0.8 eV, and 9 to 11% less in DD-PBE0 and HISS. With no bar set, 53 neutral vacancies' filled levels in amorphous InGaZnO₄ were compared with the mean optical depths of states in two sorts of transistor, which were put down to vacancies only by comparison with DFT. On average HSE06's were 17 and 31% too shallow, DD-PBE0's 36 and 13% too deep, and HISS's within 15%. HSE06's gap of amorphous InGaZnO₄ is 21% under measured ones, and DD-PBE0's and HISS's are 8 to 9% over.", "cell": {"atoms": "In60 O90", "side_Å": 12.49, "film's_density_g/cm³": 7.01}, "site": "cell 1, site 146 (In4), an O that was chosen at random, apart from its cell's others", "that_O_in_the_perfect_film": {"its_metals_(and_how_many_O_each_has)": "In at 2.06 Å (5 O), In at 2.16 Å (6 O), In at 2.25 Å (6 O), In at 2.35 Å (5 O)", "Bader_charge_e": -1.29, "electron's_potential_energy_over_the_mean_at_O_eV": -0.04, "atoms_within_3.5_Å_xyz": "O 0.00 0.00 0.00; In 0.45 0.34 -1.98; In 1.05 0.03 1.88; In -1.55 1.57 0.45; In -1.31 -1.93 -0.32; O -2.41 -0.54 0.78; O -1.33 -0.99 -2.22; O 2.13 1.75 1.17; O -0.34 1.67 2.48; O -0.33 3.04 -0.51; O -0.05 -1.50 2.78; O 0.31 -3.17 0.07; O 2.38 1.27 -1.71; O 2.80 -1.13 1.28"}, "cell's_gap_eV": {"r²SCAN": 0.83, "HSE06": 1.78, "DD-PBE0": 2.35, "HISS": 2.74, "HSE06, relaxed": 1.85}, "calculated_static_permittivity_in_the_correction": 16.6, "charges": [{"charge": "+2", "starting_structures": "29, of which 1 went to another place or bonding", "has_settled_at_another_O_site": {"its_metals_(and_how_many_O_each_has)": "In at 2.17 Å (6 O), In at 2.21 Å (6 O), In at 2.26 Å (6 O), In at 2.32 Å (6 O)", "Bader_charge_e": -1.3, "electron's_potential_energy_over_the_mean_at_O_eV": 0.47}, "from_the_chosen_site_Å": 6.16, "film's_change": {"furthest_move": "O by 3.39 Å", "move_over_0.5_Å": "6 O and 1 In", "bonds_broken": "8 In–O", "bonds_made": "8 In–O"}, "atoms_within_3.5_Å_xyz": "O 1.11 -1.39 1.25; O -0.70 1.74 1.32; In -1.54 1.71 -0.56; In 1.37 1.67 0.99; O -0.95 0.55 -2.27; O -1.45 -1.96 -1.06; In 0.04 -1.33 -2.38; In -0.65 -2.49 0.96; O 0.35 2.66 -0.91; O 2.96 0.70 0.10; O 1.96 -1.77 -1.66; O -1.78 -1.32 2.31; O -3.24 0.63 -0.14; In 2.91 -1.74 0.24; O 1.25 0.98 3.08; In -1.02 1.02 3.17", "formation_energy_eV": {"r²SCAN": 0.89, "HSE06": 0.73, "DD-PBE0": 1.27, "HISS": 1.61, "HSE06, relaxed": 0.77}, "of_which_the_images'_correction_in_r²SCAN_eV": 0.24, "a_lower_form_one_hop_away": {"hop": "the vacancy moves", "barrier_in_r²SCAN_eV": 0.94, "formation_energy_eV": {"r²SCAN": 0.71, "HSE06": 0.76, "DD-PBE0": 1.27, "HISS": 1.92, "HSE06, relaxed": 0.89}}, "formation_energy_at_the_chosen_site,_before_it_settles_eV": {"r²SCAN": 1.4, "HSE06": 1.33, "DD-PBE0": 1.86, "HISS": 2.34, "HSE06, relaxed": 1.42}}, {"charge": "+1", "starting_structures": "4, of which 4 gave electrons to the conduction band", "no_form": "r²SCAN found none here, and the hybrids weren't tried."}, {"charge": "0", "starting_structures": "35, of which 22 gave electrons to the conduction band", "trapped_electrons": {"of_the_highest_filled_level": "In with 4 O has 17% (and gains 0.57 e), In with 4 O has 17% (and gains 0.54 e)", "closest_of_those_metals": "In–In at 2.68 Å, against 3.31 in the perfect film"}, "film's_change": {"furthest_move": "In by 0.96 Å", "move_over_0.5_Å": "3 In and 5 O", "bonds_broken": "8 In–O", "bonds_made": "4 In–O"}, "atoms_within_3.5_Å_xyz": "In -0.51 -1.50 -0.67; In 0.47 0.70 -1.87; O -1.91 -0.42 0.72; In -1.66 1.71 0.47; In 1.11 0.09 2.17; O -0.17 2.58 -0.74; O 2.02 1.77 1.30; O -0.41 1.68 2.44; O -2.06 -1.18 -2.04; O 0.28 -3.19 0.14; O 0.00 -1.47 2.87; O 2.73 -1.14 1.34; O 2.49 1.34 -1.67", "trapped_electrons'_Kohn–Sham_level_eV": {"r²SCAN": -0.27, "HSE06": -0.79, "DD-PBE0": -1.36, "HISS": -1.38, "HSE06, relaxed": -0.9}, "formation_energy_eV": {"r²SCAN": 3.7, "HSE06": 3.31, "DD-PBE0": 3.31, "HISS": 3.61, "HSE06, relaxed": 3.32}}], "level_(+2/0)_from_the_conduction_edge_eV": {"r²SCAN": 1.41, "HSE06": 1.29, "DD-PBE0": 1.02, "HISS": 1.0, "HSE06, relaxed": 1.27}, "that_level_with_the_lower_forms_one_hop_away_eV": {"r²SCAN": 1.49, "HSE06": 1.28, "DD-PBE0": 1.02, "HISS": 0.85, "HSE06, relaxed": 1.21}, "stable_charge_at_the_conduction_edge,_before_any_hop": {"r²SCAN": "+2", "HSE06": "+2", "DD-PBE0": "+2", "HISS": "+2", "HSE06, relaxed": "+2"}, "those_methods_agree_on_it": true, "levels_with_every_charge_at_the_chosen_site_eV": {"(+2/0)": {"r²SCAN": 1.15, "HSE06": 0.99, "DD-PBE0": 0.73, "HISS": 0.63, "HSE06, relaxed": 0.95}}, "notes": ["At charge 0, in r²SCAN, the highest filled level lies over the conduction edge or within 0.3 eV of it, so in a larger cell the band may take its electrons.", "At charge 0, r²SCAN's search found a way under 0.2 eV high on which it gives electrons to the conduction band."], "note_on_the_runs": "A run of rough relaxations has up to four, with the time of all and the steps of the longest.", "run_times": ["rough r²SCAN relaxations of a search, in our DFT code, 50 runs (149 to 150 atoms): 38 to 1,679 s each on 4 vCPUs (AMD EPYC, Intel Xeon).", "relaxations with a learned potential, and not DFT, 2 runs (149 atoms): 3 to 6 s each on one shared H100.", "r²SCAN relaxation and single point, in our DFT code, 6 runs (149 to 150 atoms): 122 to 298 s each on 8 vCPUs (AMD EPYC, Intel Xeon).", "single points in HSE06, DD-PBE0, HISS, with the search for lower states, in our DFT code, 4 runs (149 to 150 atoms): 34 to 57 s each on one H100.", "HSE06 relaxation and single point, in our DFT code, 4 runs (149 to 150 atoms): 20 to 32 s each on one H100.", "the molecule O₂ in each method, in our DFT code (2 atoms): 202 s on 8 vCPUs (AMD EPYC).", "r²SCAN force constants by finite differences, in our DFT code (150 atoms): 398 s on 8 vCPUs (Intel Xeon).", "single points in r²SCAN, HSE06, DD-PBE0, HISS, with the search for lower states, in our DFT code (150 atoms): 1,943 s on 32 vCPUs (AMD EPYC).", "single points in HSE06, with the search for lower states, in our DFT code (150 atoms): 764 s on 32 vCPUs (AMD EPYC)."]}